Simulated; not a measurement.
{"material": "amorphous SiO₂/largely crystalline HfO₂ with an oxide layer of 75% Li and 25% Dy", "family": "dipole layers between amorphous silica and largely crystalline hafnia", "design": {"dopant": "Li", "codopant": "Dy", "share": 25}, "added_cations_1e14_per_cm2": {"Dy": 1.81, "Li": 5.44}, "method": "Learned potentials made this structure. NEP89 quenched the two films, and PET-MAD relaxed them, and then, with every mass set to 25 u, melted the middle of the stack at 5000 K, held it at 3200 K for 4.5 ps, cooled it to 1400 K in 9 ps and then to 100 K, and relaxed it. r²SCAN in our DFT code at 500 eV (PAW, Γ point, dipole correction) then relaxed it for up to 12 steps, towards 0.12 eV/Å. Atoms tagged 0 stayed where the potentials put them, and those tagged 2 moved as one body. The undoped stacks' and crystalline oxides' values were calculated beforehand in our DFT code, with the same PAW files. A threshold shift is the vacuum step of a blank, which is the same stack with a layer of HfO₂, less this stack's. The learned potential is poor for open 4f shells, so it melted Y in place of Dy, and only the DFT relaxation tells the two apart. There Dy is trivalent, with its 4f electrons held in the core, so their levels are left out of the gap.", "check_against_measurements": "This method missed its check: for six elements, differences between mean shifts were 0.32 V off, where 0.25 was allowed and predicting no change gives 0.44. That supports a large change's direction, and not its size. The other quantities are unchecked. Measured with Dy alone, in other stacks: about −0.25 V from a 1 nm cap, of which an unknown share reached the interface (Van Elshocht et al., Journal of Vacuum Science and Technology B 27, 209, 2009). No measured shift was compared for Li.", "limits": "There is no silicon channel, gate metal or fixed charge, and the layer was put at the interface by hand. The potentials have no explicit long-range electrostatics. PET-MAD's energies favour large dipoles more than r²SCAN's do, so it probably exaggerates differences between layers. The slab's free faces can set its gap. The melt's height is fixed by an assumed volume for each oxide, which the added thickness mostly repeats.", "note": "This is one small glass. Its step scatters from glass to glass by 0.6 to 1.2 V, depending on the layer, so only the mean of many is a prediction. A state's shares are as our DFT code divides it among the atoms, and another division would give other shares.", "caution": "Some of these results are doubtful; see the notes after them.", "zero_of_the_shifts": "The blank only adds HfO₂ to HfO₂, which should shift nothing, yet its vacuum step lies 0.26 ± 0.05 V from that of the stack with no layer, for an unknown cause. So the zero of these shifts is unsure by about that much, and those from the blank were mostly more negative than the measured ones.", "threshold_shift_of_all_cells_V": {"mean": -0.707, "standard_error": 0.075, "cells": 128, "mean_from_the_stack_with_no_layer": -0.443}, "r2SCAN": {"vacuum_step_hafnia_less_silica_eV": -0.31, "slab_gap_eV": 4.242, "highest_filled_state_shares": {"Si": 0.0, "O": 0.96, "Hf": 0.04, "Li": 0.0, "Dy": 0.0}, "lowest_empty_state_shares": {"Si": 0.06, "O": 0.58, "Hf": 0.21, "Li": 0.11, "Dy": 0.04}, "threshold_shift_V": -1.163, "largest_force_left_eV_per_angstrom": 0.095, "dopants": {"Dy": {"effective_coordination_number": 6.03, "oxygen_bond_angstrom": 2.293, "share_of_its_oxygens_on_Si": 0.38, "share_of_its_oxygens_on_Hf": 0.77}, "Li": {"effective_coordination_number": 2.68, "oxygen_bond_angstrom": 1.927, "share_of_its_oxygens_on_Si": 0.67, "share_of_its_oxygens_on_Hf": 0.5}}, "Si_O_Si_bridges": 42, "oxygens_on_one_Si": 12, "O_O_bonds": 0}, "structure_from_the_learned_potentials": {"cell_angstrom": [10.5, 10.5, 28.0], "elements": "Si Si O O O O O Si O O Si O O O Si O O O Si O O Si Si O O O O Si O O O O Si O Si O Si O Si O O O O O Si O Si Si Si O O Si Si O O O O O O Si O O O O O Si O Si Si O Si O O O O Hf O Hf Hf Hf O O O O O O Hf Hf Hf O O O Hf Hf Hf O O O O O Hf O O O O Hf Hf O O Hf O Hf O O O Hf Hf O O O Hf Hf O O Hf O Hf Hf O Hf O Hf O O O O O O O O O O O O O Li O Li Li Dy O O O Li Dy O Li Li", "tags": "00011101010000001100100100011011000111101101111110000000010110110001011022212212211211211212211211212222111122221212121212111122212211111111222211111111111111", "positions_angstrom": [[7.484, 8.54, 6.366], [7.099, 0.85, 6.354], [1.597, 6.34, 6.024], [5.514, 0.348, 12.261], [5.641, 4.402, 12.362], [8.286, 9.447, 11.877], [4.735, 9.194, 9.032], [1.54, 8.032, 11.122], [6.748, 2.186, 5.488], [10.336, 0.555, 11.267], [2.865, 2.581, 6.491], [6.34, 3.605, 7.599], [8.898, 7.745, 6.412], [1.711, 3.65, 6.054], [1.023, 4.974, 6.665], [5.766, 0.5, 7.254], [3.613, 5.94, 12.355], [8.201, 4.451, 11.97], [5.43, 6.338, 6.129], [4.28, 2.982, 5.851], [6.756, 2.433, 11.071], [6.027, 9.98, 8.505], [9.657, 0.68, 8.185], [10.414, 5.019, 13.24], [5.428, 6.012, 7.744], [2.886, 7.628, 7.98], [1.308, 4.886, 8.267], [3.972, 4.388, 12.109], [1.726, 6.637, 10.337], [9.919, 5.189, 6.473], [6.631, 0.218, 9.798], [10.102, 5.267, 10.433], [6.574, 5.019, 8.381], [10.076, 2.051, 8.979], [5.82, 3.424, 6.058], [3.572, 3.876, 10.591], [5.843, 1.108, 10.897], [3.602, 3.432, 13.351], [1.787, 9.503, 13.801], [6.456, 7.503, 5.7], [1.886, 1.87, 10.326], [10.402, 3.031, 11.552], [7.07, 8.876, 7.914], [2.062, 8.204, 12.676], [6.825, 4.021, 11.313], [6.482, 4.828, 9.958], [9.827, 4.514, 11.863], [6.092, 7.084, 15.188], [9.472, 9.728, 10.861], [3.097, 2.569, 8.09], [2.08, 8.963, 5.894], [1.762, 10.338, 6.725], [2.645, 7.499, 6.376], [8.332, 1.097, 7.374], [2.472, 10.2, 8.168], [7.482, 9.965, 5.554], [10.321, 6.966, 8.424], [2.61, 9.03, 10.415], [4.007, 6.961, 5.686], [0.631, 5.908, 9.377], [3.916, 4.009, 16.616], [2.395, 1.121, 5.97], [9.327, 9.983, 9.241], [4.381, 1.464, 10.199], [0.201, 0.15, 7.054], [9.241, 6.435, 7.303], [7.943, 5.784, 7.994], [0.268, 1.9, 10.494], [3.154, 8.936, 8.902], [0.019, 8.47, 11.047], [3.235, 2.52, 9.712], [5.884, 4.93, 5.402], [5.52, 4.13, 20.582], [5.522, 7.63, 20.575], [8.048, 0.637, 20.776], [10.345, 8.418, 16.249], [8.045, 7.635, 20.773], [4.264, 0.63, 22.159], [4.95, 0.862, 18.512], [9.513, 4.133, 22.171], [2.794, 7.627, 20.766], [1.541, 7.622, 17.063], [4.137, 5.921, 18.594], [0.273, 0.643, 20.578], [1.524, 4.682, 17.305], [6.768, 2.347, 14.997], [4.265, 4.128, 22.164], [7.735, 9.708, 17.188], [2.732, 9.388, 17.274], [5.553, 2.382, 22.539], [0.896, 10.309, 16.643], [0.269, 4.13, 20.588], [9.514, 7.633, 22.16], [7.916, 5.66, 16.951], [7.503, 2.41, 16.866], [3.114, 2.376, 22.594], [1.601, 9.596, 18.967], [9.612, 6.517, 16.306], [0.305, 9.385, 22.522], [2.878, 8.955, 14.876], [1.682, 9.381, 21.055], [0.271, 7.629, 20.577], [2.798, 0.633, 20.768], [3.115, 9.378, 22.58], [9.483, 9.055, 17.981], [0.107, 0.363, 18.482], [5.166, 4.177, 18.509], [7.164, 5.871, 15.013], [8.364, 5.888, 22.593], [9.517, 0.634, 22.162], [5.524, 0.64, 20.58], [1.678, 2.38, 21.068], [4.705, 6.139, 15.309], [5.553, 9.381, 22.527], [0.29, 9.217, 14.314], [6.93, 5.883, 21.064], [2.353, 2.733, 17.202], [8.045, 4.134, 20.785], [8.872, 1.002, 17.404], [3.115, 5.883, 22.59], [5.351, 7.711, 18.491], [6.932, 9.385, 21.063], [6.576, 2.448, 18.796], [8.916, 3.933, 16.632], [3.495, 7.149, 13.929], [6.394, 4.203, 16.889], [4.262, 7.628, 22.154], [1.677, 5.878, 21.067], [8.366, 9.384, 22.591], [2.92, 6.045, 16.85], [0.304, 5.885, 22.539], [6.929, 2.384, 21.07], [2.173, 6.068, 14.92], [4.039, 7.857, 16.948], [6.791, 9.184, 18.911], [3.422, 0.846, 17.041], [6.834, 5.947, 18.769], [4.236, 9.483, 18.751], [5.603, 8.001, 13.957], [1.169, 2.075, 18.674], [8.366, 2.383, 22.598], [5.553, 5.882, 22.531], [0.305, 2.38, 22.541], [2.794, 4.129, 20.782], [6.262, 0.611, 16.968], [2.27, 2.228, 13.842], [3.938, 2.614, 18.794], [3.282, 0.392, 11.724], [6.497, 9.146, 12.392], [0.283, 4.691, 15.382], [6.606, 7.68, 16.668], [8.507, 9.154, 15.463], [1.286, 2.627, 15.481], [0.449, 0.958, 15.255], [5.379, 3.994, 14.833], [2.108, 0.435, 13.228], [6.154, 0.963, 13.92], [9.024, 9.172, 13.624]]}, "structure_after_r2SCAN": {"cell_angstrom": [10.5, 10.5, 28.0], "elements": "Si Si O O O O O Si O O Si O O O Si O O O Si O O Si Si O O O O Si O O O O Si O Si O Si O Si O O O O O Si O Si Si Si O O Si Si O O O O O O Si O O O O O Si O Si Si O Si O O O O Hf O Hf Hf Hf O O O O O O Hf Hf Hf O O O Hf Hf Hf O O O O O Hf O O O O Hf Hf O O Hf O Hf O O O Hf Hf O O O Hf Hf O O Hf O Hf Hf O Hf O Hf O O O O O O O O O O O O O Li O Li Li Dy O O O Li Dy O Li Li", "tags": "00011101010000001100100100011011000111101101111110000000010110110001011022212212211211211212211211212222111122221212121212111122212211111111222211111111111111", "positions_angstrom": [[7.484, 8.54, 6.366], [7.099, 0.85, 6.354], [1.597, 6.34, 6.024], [5.436, 0.284, 12.233], [5.56, 4.423, 12.306], [8.217, 9.41, 11.768], [4.735, 9.194, 9.032], [1.488, 7.989, 11.072], [6.748, 2.186, 5.488], [10.302, 0.519, 11.224], [2.865, 2.581, 6.491], [6.34, 3.605, 7.599], [8.898, 7.745, 6.412], [1.711, 3.65, 6.054], [1.023, 4.974, 6.665], [5.766, 0.5, 7.254], [3.558, 5.981, 12.235], [8.152, 4.433, 11.962], [5.43, 6.338, 6.129], [4.28, 2.982, 5.851], [6.703, 2.418, 11.103], [6.027, 9.98, 8.505], [9.657, 0.68, 8.185], [10.4, 5.092, 13.121], [5.428, 6.012, 7.744], [2.886, 7.628, 7.98], [1.308, 4.886, 8.267], [3.894, 4.429, 12.003], [1.677, 6.574, 10.342], [9.919, 5.189, 6.473], [6.611, 0.242, 9.786], [10.03, 5.183, 10.343], [6.574, 5.019, 8.381], [10.076, 2.051, 8.979], [5.82, 3.424, 6.058], [3.55, 3.924, 10.475], [5.803, 1.092, 10.907], [3.473, 3.431, 13.188], [1.69, 9.477, 13.684], [6.456, 7.503, 5.7], [1.857, 1.903, 10.333], [10.336, 2.995, 11.571], [7.07, 8.876, 7.914], [1.984, 8.159, 12.614], [6.774, 4.008, 11.312], [6.477, 4.811, 9.947], [9.771, 4.499, 11.809], [6.043, 6.994, 14.988], [9.436, 9.698, 10.803], [3.097, 2.569, 8.09], [2.08, 8.963, 5.894], [1.762, 10.338, 6.725], [2.645, 7.499, 6.376], [8.332, 1.097, 7.374], [2.472, 10.2, 8.168], [7.482, 9.965, 5.554], [10.321, 6.966, 8.424], [2.58, 8.982, 10.394], [4.007, 6.961, 5.686], [0.594, 5.874, 9.365], [3.781, 3.928, 16.425], [2.395, 1.121, 5.97], [9.306, 9.962, 9.19], [4.344, 1.463, 10.209], [0.201, 0.15, 7.054], [9.241, 6.435, 7.303], [7.943, 5.784, 7.994], [0.243, 1.886, 10.501], [3.154, 8.936, 8.902], [-0.024, 8.439, 10.962], [3.21, 2.521, 9.704], [5.884, 4.93, 5.402], [5.354, 4.024, 20.35], [5.356, 7.525, 20.344], [7.881, 0.531, 20.544], [10.204, 8.323, 16.054], [7.878, 7.529, 20.541], [4.097, 0.524, 21.927], [4.827, 0.743, 18.274], [9.347, 4.027, 21.939], [2.627, 7.521, 20.534], [1.39, 7.53, 16.846], [4.01, 5.814, 18.408], [0.106, 0.537, 20.346], [1.387, 4.574, 17.161], [6.638, 2.27, 14.793], [4.098, 4.022, 21.933], [7.591, 9.608, 16.968], [2.589, 9.294, 17.066], [5.387, 2.276, 22.307], [0.751, 10.23, 16.437], [0.103, 4.025, 20.356], [9.347, 7.528, 21.928], [7.805, 5.559, 16.773], [7.387, 2.322, 16.647], [2.948, 2.27, 22.362], [1.438, 9.496, 18.742], [9.49, 6.419, 16.125], [0.139, 9.279, 22.29], [2.765, 8.938, 14.776], [1.515, 9.275, 20.823], [0.105, 7.523, 20.346], [2.631, 0.528, 20.537], [2.948, 9.272, 22.348], [9.333, 8.957, 17.762], [-0.043, 0.272, 18.268], [5.03, 4.065, 18.293], [7.107, 5.784, 14.811], [8.197, 5.783, 22.361], [9.35, 0.528, 21.931], [5.358, 0.535, 20.348], [1.511, 2.275, 20.836], [4.665, 6.052, 15.124], [5.387, 9.276, 22.295], [0.176, 9.19, 14.136], [6.763, 5.777, 20.833], [2.231, 2.621, 17.007], [7.879, 4.028, 20.553], [8.733, 0.9, 17.179], [2.949, 5.777, 22.359], [5.207, 7.61, 18.274], [6.766, 9.279, 20.831], [6.435, 2.328, 18.562], [8.803, 3.83, 16.417], [3.418, 7.121, 13.858], [6.282, 4.111, 16.684], [4.096, 7.522, 21.923], [1.511, 5.772, 20.835], [8.2, 9.278, 22.359], [2.774, 5.933, 16.714], [0.138, 5.779, 22.307], [6.763, 2.278, 20.838], [2.114, 5.977, 14.774], [3.891, 7.737, 16.736], [6.622, 9.124, 18.681], [3.297, 0.749, 16.811], [6.69, 5.846, 18.566], [4.085, 9.38, 18.522], [5.529, 7.97, 13.814], [1.035, 1.97, 18.459], [8.199, 2.277, 22.367], [5.387, 5.776, 22.299], [0.139, 2.274, 22.31], [2.628, 4.024, 20.55], [6.121, 0.506, 16.689], [2.106, 2.234, 13.64], [3.808, 2.495, 18.577], [3.328, 0.358, 11.725], [6.42, 9.074, 12.302], [0.161, 4.612, 15.251], [6.497, 7.57, 16.489], [8.349, 9.029, 15.246], [1.151, 2.557, 15.288], [0.304, 0.897, 15.072], [5.253, 3.917, 14.663], [2.046, 0.396, 13.101], [5.897, 0.716, 14.052], [8.923, 9.114, 13.482]]}, "notes_on_the_results": {"known_limit": "Where our DFT code holds a lanthanide's 4f shell in the core, it uses pslibrary's PAW files with an added f projector. That projector was set by agreement with VASP, so a repeat in VASP isn't wholly independent. "}, "run_times": ["melt and quench of 2 cells with the learned potential PET-MAD, 64 runs (158 atoms): 2,567 to 4,824 s each on 4 vCPUs (AMD EPYC, Intel Xeon).", "r²SCAN relaxation in our DFT code, 128 runs (158 atoms): 110 to 700 s each on 16 vCPUs (AMD EPYC, Intel Xeon).", "HSE06 single point in our DFT code, 4 runs (158 atoms): 462 to 659 s each on 16 vCPUs (AMD EPYC)."]}